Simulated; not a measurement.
{"formula": "LaLuO3", "space_group": "Pnma", "property": "point defect", "of": {"defect": "interstitial O"}, "method": {"name": "r²SCAN supercell at one k-point, searched from several starting structures in PBEsol, corrected for its size, and set against HSE06's band edges", "program": "VASP 6.6.1, with our DFT code for the band edges and the permittivity, and pydefect 0.10.1 for the correction", "known_error": "This sort of defect wasn't checked systematically, but donors' levels deeper than 0.1 eV were 0.4 eV from measured ones on average, and anion vacancies' 0.6 eV; formation energies were 0.5 eV off for Schottky and Frenkel pairs, nearly all in halides, and a like calculation of neutral oxygen vacancies was 0.8 eV off."}, "notes": ["Charges from +2 to −2 were calculated, in a supercell of 80 atoms whose images lie 11.6 Å apart. There, at one mean-value k-point, away from Γ, VASP relaxed 16 defect structures with PBEsol, and then, with r²SCAN, the best at each charge that the defect held. A relaxation stops, often at its first step in the second functional, once it is predicted to gain under 4 meV more in the first or 8 meV in the second, and that gain is counted. One that runs out of steps may have up to 50 meV left. The size correction (after Kumagai and Oba) uses a static permittivity of 27 to 39 by axis.", "Each charge's spin was chosen at a k-point that splits degenerate levels, and in PBEsol unless another came close there, so a higher one may be the true one. Only its likeliest places were calculated, so a lower one may have been missed. Only the nearest neighbours are listed, so longer bonds may be left out.", "The remaining notes are on the crystal's structure and ground state.", "The gap in r²SCAN is typically 20 to 30% too narrow, by our tests."], "caution": "Some of these results are doubtful; see the notes after them.", "structure": {"cell": {"a": 6.009, "b": 8.373, "c": 5.818}, "sites": [["La", "4c", 0.0491, 0.25, 0.4856], ["Lu", "4a", 0, 0, 0], ["O", "4c", 0.4498, 0.25, 0.62], ["O", "8d", 0.1963, 0.5637, 0.6947]], "relaxed_in": "r²SCAN", "starting_structure": "a calculated one from the Materials Project"}, "values": {"stable_charges": null, "transition_levels": null, "formation_energy_with_fermi_level_at_valence_band_top_eV": null, "formation_energy_with_fermi_level_in_mid_gap_eV": null}, "ground_state": {"method": "r²SCAN", "program": "our DFT code", "energy_above_hull_meV_per_atom": 0, "magnetic_order": "none"}, "notes_on_the_results": {"notes": ["The band edges are HSE06's, by our DFT code, 6.4 eV apart. Aligned by the mean electrostatic potential, HSE06's valence-band top lies 0.96 eV below r²SCAN's, and its conduction-band bottom 0.70 eV above r²SCAN's, whose gap is 4.70 eV with the supercell's settings. Unless it is said below, a deep level stays put while those edges move, so its depth changes by that edge's shift.", "The defect's levels aren't settled, since r²SCAN puts Lu's 4f levels so high that they make much of the valence-band top, and would take a hole that belongs elsewhere.", "What follows is what came out all the same, and none of it is settled. As the Fermi level rises through the gap, the defect's charge goes from 0 to −2. (0/−2) lies 2.02 eV above the valence-band top and 4.34 eV below the conduction-band bottom. It takes more than one electron at once (negative U), and there the charge −1 lies 0.17 eV higher.", "At a charge of −2, it has 2 Lu at 2.23 to 2.27 Å, 2 La at 2.28 to 2.37 Å and 3 O at 2.49 Å, and 3 O atoms have moved 0.6 to 0.8 Å away from it. At a charge of 0, it has 1 O at 1.49 Å.", "At a charge of +2 it can rearrange, but the best such structure that was found misses being stable by 0.31 eV where it comes nearest: it has 1 O at 1.47 Å.", "Formation energy, not settled: −0.27 eV with the Fermi level in mid-gap (2.05 eV at the valence-band top and −6.63 eV at the conduction-band bottom), under the conditions of growth that favour the defect most, with a chemical potential, counted from the element at 0 K, of −1.10 eV for O, in equilibrium with O₂ gas at 1000 K and 1 bar. Under the conditions that favour it least, it costs 5.08 eV more. Where the energy is below zero, the defect would form until it had moved the Fermi level.", "At a charge of 0 the defect can capture an electron from the conduction-band bottom, which frees 4.17 eV. Its luminescence isn't settled, since its levels aren't, so these numbers are only for information. The atoms then rearrange, by 25.4 amu^½ Å in mass-weighted distance, and give 3.74 eV to phonons, so the emission peaks at 0.43 eV. Of that relaxation, 0.30 eV is the correction for the cell's size, mostly for the ions' polarisation beyond it. The motion and its forces are only those within the cell. An atom moves by 1.5 Å or more, so that distance is too long if a like site lies nearer. By the forces that set off that motion, the phonons' mean energy is 55 meV, and so the Huang–Rhys factor is 68. That makes the band 1.07 eV wide at half its height in the cold, and 1.20 eV at 300 K. The two states' parabolas cross 0.01 eV up, which is the classical barrier to capture without light. Any error in HSE06's gap passes into these energies. This capture is at the level (0/−1), 2.19 eV above the valence-band top and 4.17 eV below the conduction-band bottom. That isn't among the levels above, since the state at a charge of −1 misses being stable by 0.17 eV where it comes nearest. In that state, with one unpaired electron and 88% of the atoms' spin on two O, it has 3 O at 2.10 to 2.52 Å, 2 Lu at 2.19 to 2.27 Å and 2 La at 2.39 to 2.52 Å.", "Much of the conduction-band bottom lies on La, whose 4f levels r²SCAN misplaces, so the defect's levels are less sure than usual. Not every starting structure settled in the search for a distortion that traps a hole at a charge of −2, so a lower state at a charge of −1 may have been missed."]}, "run_times": {"this_property": ["Our DFT code, r²SCAN single point (20 atoms, 36 k-points): 9 s on 4 vCPUs (Intel Xeon 6975P-C).", "Our DFT code, HSE06 single point with band energies (20 atoms, 24 k-points, bands at 1 k-point): 79 s on 16 vCPUs (AMD EPYC).", "Our DFT code, r²SCAN single point with band energies (20 atoms, 64 k-points, bands at 4 k-points): 56 s on 4 vCPUs (Intel Xeon).", "Our DFT code, r²SCAN DFPT Γ-point phonons, permittivity and Born charges with their ground state (20 atoms, 36 k-points, further k-points of its own for the field's response): 2.8 min on 4 vCPUs (Intel Xeon 6975P-C).", "pydefect, finite-size charge corrections, 21 runs: 2 to 5 s each on 4 vCPUs, summing to 55 s.", "Its runs, timed or not, include those on the perfect crystal, and any on an element, but not those behind its hull of competing phases."]}}